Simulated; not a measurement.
{"material": "P4/mmm CuAu(110) on Fm-3m SrF₂(111)", "family": "metals on semiconductors and insulators", "design": {"substrate": "SrF2", "film": "CuAu", "fit": 1}, "method": "One abrupt interface between two stoichiometric slabs in vacuum, at 0 K, with the film strained to the substrate. Indices are on the axes of each space group's standard setting. Each crystal was relaxed beforehand in r²SCAN+rVV10 in VASP. The learned potential PET-MAD ranked its faces and endings, and with D3 chose the arrangement, and but for magnetic metals and some other magnets set the film's thinning and inner displacements and each slab's far face, which DFT holds as they are. r²SCAN+rVV10 in our DFT code (PAW, 480 eV, dipole correction) relaxed up to 6 Å on each side of the interface, and the same atoms of each slab alone, for up to three pairs of endings. The values are those of the pair with the highest work of separation less the cost of its two cuts, which is the potential's less what the bare slabs gain in DFT. Band edges are those of the unstrained bulk crystals in HSE06, plus any spin–orbit shift from r²SCAN in VASP, lined up by the atoms' potentials in each slab's middle, and followed to the interface along any field there.", "check_against_measurements": {"summary": "The barriers were compared with published measurements on 249 pairs, whatever face was measured and with a pair's two barriers related by its measured gap, and were 0.45 eV off for electrons and 0.53 for holes (root mean square), with the largest misses on wide gaps. Their differences between two substrates under one metal beat predicting none, though for electrons only narrowly without the gaps of over 5 eV, but those between two metals on one substrate didn't: they were 0.44 eV off against 0.38, though 70% of those measured at 0.2 eV or more had the right sign. The works were compared with those of 62 pairs, mostly from liquid drops on ceramics or glass and then raised by 28% (the median by which the solid metals' calculated surface energies exceed their liquids' measured surface tensions), and were 0.76 J/m² too high on average, most of all on nitrides, SiC and diamond, and their differences were worse than predicting none (1.04 against 0.54 J/m²). The dipole is unchecked. Where two metals' barriers were calculated to differ by 0.65 eV or more, the measured difference was typically a third of that, so a ranking of metals is the calculation's, and may not hold in real contacts. The 25 electron barriers that were calculated at 0.6 eV or less, with 1.5 eV or more for holes, were 0.5 eV too low on average. About a fifth of the library was added after this comparison: most of its magnets, ordered alloys and semimetals, every crystal of over 24 atoms, and those with Pr, Nd or a noble gas. Eleven electron barriers with those metals, seven of them Cr's, were then 0.77 eV off, or 0.43 without Cr on BN, which was 2.2 eV too low. Three more were stopped unfinished.", "properties": {"electron barrier": {"bar": "missed, with an error in a change of substrate of 0.63 eV, against a bar of 0.40 and 1.31 for predicting no change", "least_change_taken_as_resolved": "0.65 eV"}, "hole barrier": {"bar": "missed, with an error in a change of substrate of 0.80 eV, against a bar of 0.40 and 1.71 for predicting no change", "least_change_taken_as_resolved": "0.8 eV"}}, "failed": {"a barrier's change between two metals on one substrate": "an error of 0.44 eV, against a bar of 0.40 and 0.38 for predicting no change", "work of separation": "an error in a change of 1.04 J/m², against a bar of 0.45 and 0.54 for predicting no change"}}, "warnings": ["Nothing tests how far the two crystals would react in time, or whether this interface could be grown. Other faces, endings or oxygen contents can give very different values."], "caution": "Some of these results are doubtful; see the notes after them.", "substrate": {"formula": "SrF2", "space_group": "Fm-3m", "face": "(111)", "cells_in_the_ending": 1, "outer_planes_before_relaxing": "F, Sr at 0.8 Å, F at 1.7 Å", "on_the_relaxed_bare_face": "each element's outermost atom lies at a depth of 0.0 Å for F and 0.8 Å for Sr", "hse06_gap_eV": 9.07, "r2scan_rvv10_gap_without_spin_orbit_coupling_eV": 7.5, "spin_orbit_coupling_included": true, "bare_ionisation_energy_eV": 9.4, "bare_electron_affinity_eV": 0.33}, "film": {"formula": "CuAu", "space_group": "P4/mmm", "face": "(110)", "cells_in_the_ending": 1, "outer_planes_before_relaxing": "CuAu, CuAu at 2.0 Å", "on_the_relaxed_bare_face": "each element's outermost atom lies at a depth of 0.0 Å for Au and 0.1 Å for Cu", "note": "The lattice lengths are the unstrained crystal's, and the bare levels the strained film's.", "bare_work_function_eV": 4.91}, "fit": "2 cells of CuAu(110) on 2 of SrF₂(111), with [1-10] along [10-1], in 28.9 Å² and 60 atoms; the film is strained by +3.2% and −0.4% in the plane and −1.9% along its normal", "values": {"electron_barrier_eV": 3.64, "hole_barrier_eV": 5.43, "work_of_separation_J_per_m2": 0.57, "shortest_distance_across_A": 2.14, "interface_dipole_eV": 0.93}, "standard_errors": {}, "definitions": {"electron_barrier_eV": "The substrate's conduction edge less the Fermi level.", "hole_barrier_eV": "The Fermi level less the substrate's valence edge.", "work_of_separation_J_per_m2": "The energy to part the interface into two relaxed slabs, with the film still strained.", "shortest_distance_across_A": "The shortest distance between an atom of the substrate and one of the film.", "interface_dipole_eV": "How far joining raises the film's levels against the substrate's, from where a common vacuum level puts them."}, "search": ["the learned potential PET-MAD, with D3's dispersion, relaxed 32 placings, and has a work of separation of 0.65 J/m² for this one", "SrF₂ ends, before relaxing and in one cell of its face, in F, Sr at 0.8 Å, F at 1.7 Å", "CuAu ends, before relaxing and in one cell of its face, in CuAu, CuAu at 2.0 Å", "CuAu's (110) is (100) on the fcc-like axes that are often used for it"], "other_endings": [], "bonding": "shortest distance across 2.14 Å (Cu–F, the film's atom first); contacts within 1.17 times their covalent radii and 0.7 Å of both atoms' shortest: Cu–F 3.5 per nm² at 2.14 Å, Au–Sr 3.5 per nm² at 3.31 Å, Cu–Sr 3.5 per nm² at 3.55 Å", "structure": {"cell_A": [[4.083, 0.0, 0.0], [0.0, 7.072, 0.0], [0.0, 0.0, 44.8]], "symbols": "F Sr F F Sr F F Sr F F Sr F F Sr F F Sr F F Sr F F Sr F F Sr F F Sr F F Sr F F Sr F Cu Au Cu Au Cu Au Cu Au Cu Au Cu Au Cu Au Cu Au Cu Au Cu Au Cu Au Cu Au", "substrate_atoms": 36, "positions_from_the_learned_potential_A": [[0.0, 0.0, 7.08], [2.04, 1.18, 7.9], [0.0, 2.36, 8.73], [2.04, 1.18, 10.37], [4.08, 2.36, 11.21], [0.0, 0.0, 12.05], [0.0, 2.36, 13.71], [0.0, 0.0, 14.55], [2.04, 1.18, 15.38], [0.0, 0.0, 17.05], [2.04, 1.18, 17.88], [0.0, 2.36, 18.72], [2.04, 1.18, 20.38], [4.08, 2.35, 21.19], [4.08, 7.07, 22.08], [0.0, 2.4, 23.7], [0.0, 0.01, 24.53], [2.04, 1.17, 25.2], [2.05, 3.54, 7.08], [0.0, 4.71, 7.9], [2.05, 5.89, 8.73], [0.0, 4.72, 10.37], [2.04, 5.89, 11.21], [2.04, 3.54, 12.05], [2.04, 5.89, 13.71], [2.04, 3.54, 14.55], [0.0, 4.71, 15.38], [2.04, 3.54, 17.05], [0.0, 4.71, 17.88], [2.04, 5.89, 18.72], [0.0, 4.71, 20.38], [2.04, 5.89, 21.2], [2.04, 3.53, 22.05], [2.04, 5.85, 23.72], [2.04, 3.52, 24.5], [4.08, 4.71, 25.47], [2.02, 1.12, 37.62], [4.06, 2.88, 37.72], [4.06, 1.12, 35.73], [2.02, 2.89, 35.68], [2.02, 1.12, 33.69], [4.06, 2.89, 33.69], [4.06, 1.12, 31.64], [2.02, 2.89, 31.69], [2.02, 1.1, 29.72], [4.06, 2.97, 29.7], [4.05, 1.13, 27.85], [2.01, 2.83, 27.73], [2.02, 4.65, 37.62], [4.06, 6.42, 37.72], [4.06, 4.65, 35.73], [2.02, 6.42, 35.68], [2.02, 4.65, 33.69], [4.06, 6.42, 33.69], [4.06, 4.66, 31.72], [2.02, 6.41, 31.69], [2.02, 4.67, 29.59], [4.06, 6.34, 29.68], [4.06, 4.65, 27.56], [2.02, 6.49, 27.67]], "relaxed_positions_A": [[0.0, 0.0, 7.08], [2.04, 1.18, 7.9], [0.0, 2.36, 8.73], [2.04, 1.18, 10.37], [4.08, 2.36, 11.21], [0.0, 0.0, 12.05], [0.0, 2.36, 13.71], [0.0, 0.0, 14.55], [2.04, 1.18, 15.38], [0.0, 0.0, 17.05], [2.04, 1.18, 17.88], [0.0, 2.36, 18.72], [2.04, 1.18, 20.38], [4.08, 2.36, 21.21], [4.08, 7.07, 22.06], [-0.0, 2.4, 23.68], [-0.0, -0.01, 24.52], [2.04, 1.16, 25.14], [2.05, 3.54, 7.08], [0.0, 4.71, 7.9], [2.05, 5.89, 8.73], [0.0, 4.72, 10.37], [2.04, 5.89, 11.21], [2.04, 3.54, 12.05], [2.04, 5.89, 13.71], [2.04, 3.54, 14.55], [0.0, 4.71, 15.38], [2.04, 3.54, 17.05], [0.0, 4.71, 17.88], [2.04, 5.89, 18.72], [0.0, 4.71, 20.38], [2.04, 5.89, 21.21], [2.04, 3.53, 22.03], [2.04, 5.83, 23.69], [2.04, 3.51, 24.52], [4.08, 4.71, 25.45], [2.02, 1.13, 37.64], [4.06, 2.9, 37.74], [4.06, 1.13, 35.75], [2.02, 2.9, 35.7], [2.01, 1.14, 33.71], [4.06, 2.9, 33.71], [4.06, 1.13, 31.65], [2.02, 2.91, 31.7], [2.02, 1.12, 29.74], [4.06, 2.99, 29.72], [4.06, 1.15, 27.88], [2.02, 2.86, 27.76], [2.02, 4.67, 37.64], [4.06, 6.44, 37.74], [4.06, 4.67, 35.75], [2.02, 6.44, 35.7], [2.01, 4.67, 33.71], [4.06, 6.44, 33.71], [4.06, 4.68, 31.74], [2.02, 6.43, 31.7], [2.02, 4.68, 29.63], [4.06, 6.36, 29.7], [4.06, 4.67, 27.59], [2.02, 6.5, 27.71]], "largest_force_eV_per_A": 0.008}, "notes_on_the_results": {"known_limit": "Against measurements of liquid metals on crystals with a gap, this method's works of separation did worse than predicting no change. They are those of ideal, clean faces, and can be many times the measured ones, above all on diamond, SiC and nitrides. Our DFT code often warns that a k-mesh, which is shifted off Γ, lacks the crystal's symmetry. For 107 bulk crystals with that warning, the HSE06 gaps were within 0.1 eV of VASP's. Its effect on the slabs is untested. ", "warnings": ["The calculated cell of CuAu differs in shape from its measured one by over 5%, so the fit and the strains may not be the real crystal's."]}, "run_times": ["structure search with the learned potential PET-MAD and D3 (60 atoms): 188 s on 16 vCPUs (AMD EPYC).", "r²SCAN+rVV10 potentials and edges of a bulk crystal in our DFT code (3 atoms): 8 s on 16 vCPUs (Intel Xeon).", "HSE06 band edges of a bulk crystal in our DFT code (3 atoms): 9 s on 16 vCPUs (Intel Xeon).", "r²SCAN+rVV10 relaxation of a slab in our DFT code, 3 runs (24 to 60 atoms): 25 to 123 s each on 16 vCPUs (AMD EPYC, Intel Xeon).", "r²SCAN+rVV10 single point of a slab in our DFT code, 3 runs (24 to 60 atoms): 32 to 127 s each on 16 vCPUs (AMD EPYC)."]}